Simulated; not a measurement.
{"formula": "UNpBr6", "space_group": "C2/m", "property": "orbital make-up of the electronic states", "method": {"name": "r²SCAN+rVV10, with Löwdin's projections of the states", "program": "our DFT code", "known_error": "In our tests on 61 crystals, our DFT code and VASP agreed within 0.05 eV on a centre and 1 point on a share nine times in ten, but another choice of orbitals often changes a share by 10 to 60% of itself, and typically moves a centre by 0.1 eV, or by 0.3 for an early metal's d and 0.7 for a metal's p."}, "notes": ["Our DFT code projects the states on free atoms' orbitals, made orthogonal by Löwdin's method, and our own script averages over energy, so counts and shares are approximate.", "A shell's centre is the mean energy of the middle 80% of its filled states, over all its element's atoms, and its marks are the means around their 10% and 90% points. Its count includes its share of the bonds, so a formally empty shell has one too.", "In reality the 5f states of U and Np are much changed by spin–orbit coupling and by correlation, which are left out, so their figures are only a rough guide.", "The shares of the highest filled and the lowest empty state are means over any states that are degenerate with them. Those within 0.3 eV can differ, since a flatter band nearby can outweigh that state.", "The rest of the states lies in shells that aren't named, such as most elements' outer s, or in no orbital, as between the atoms. Most metals' empty p shells aren't projected on, so their neighbours' counts and shares take in part of that weight.", "The d shells of U and Np are wide enough to take in part of the neighbours' states, so their weight in the filled states can be too high.", "These states are calculated without spin–orbit coupling, which would split Br 4p.", "The remaining notes are on the crystal's structure and ground state.", "A partly filled 5f shell has several states in r²SCAN, and a calculation can end in one that is up to 0.1 eV per atom above the lowest, with another gap and another ranking of the magnetic orders.", "The ground state's moments on uranium and neptunium are the spins alone, without the orbital moments that spin–orbit coupling brings. The real moments on uranium and neptunium, and their order, may be quite different, or they may vanish.", "r²SCAN puts the filled 5f levels of uranium and neptunium too high and the empty ones too low, so the real gap may be much wider than r²SCAN's, as it was by 1.5 to 2 eV in our tests of three dioxides.", "r²SCAN+rVV10 can choose the wrong magnetic order, or give one to a crystal that really has none."], "caution": "The crystal's structure or ground state is in some doubt; see the notes after the results.", "structure": {"cell": {"a": 7.193, "b": 11.673, "c": 7.201, "beta": 106.57}, "sites": [["U", "2a", 0, 0, 0], ["Np", "2d", 0, 0.5, 0.5], ["Br", "4i", 0.25, 0, 0.7488], ["Br", "8j", 0.2516, 0.1675, 0.2505]], "relaxed_in": "r²SCAN+rVV10", "starting_structure": "a calculated one from the Alexandria database"}, "values": {"filled_shells": {"U 6d": {"electrons_per_atom": 1.7, "centre_eV": null, "lower_mark_eV": null, "upper_mark_eV": -3.6}, "U 5f": {"electrons_per_atom": 3.3, "centre_eV": -0.1, "lower_mark_eV": -2.1, "upper_mark_eV": 0.0}, "Np 6d": {"electrons_per_atom": 1.7, "centre_eV": null, "lower_mark_eV": null, "upper_mark_eV": -3.6}, "Np 5f": {"electrons_per_atom": 4.2, "centre_eV": -1.2, "lower_mark_eV": -2.7, "upper_mark_eV": -1.0}, "Br 4p": {"electrons_per_atom": 5.3, "centre_eV": -3.93, "lower_mark_eV": -5.0, "upper_mark_eV": -3.1}}, "shares_within_0.3_eV_of_the_valence_band_top_percent": {"U 5f": 95, "Br 4p": 3, "Np 6d": 1, "Np 5f": 1}, "shares_within_0.3_eV_of_the_conduction_band_bottom_percent": {"Np 5f": 92, "Br 4p": 3, "U 5f": 2, "U 6d": 2, "the rest": 1}, "shares_of_the_highest_filled_state_percent": {"U 5f": 95, "Br 4p": 4}, "shares_of_the_lowest_empty_state_percent": {"Np 5f": 96, "U 5f": 1, "U 6d": 1, "Br 4p": 1, "the rest": 1}}, "ground_state": {"method": "r²SCAN+rVV10", "program": "our DFT code", "energy_above_hull_meV_per_atom": 106, "magnetic_order": "antiferromagnetic", "kind_of_order_is_decided_in_this_method": false}, "notes_on_the_results": {"notes": ["Part of U 6d lies far down, among the s bands, which pull its lower mark down to −16.1 eV, and can pull its centre too, which comes out at −5.93 eV, so neither is given as a value.", "Part of Np 6d lies far down, among the s bands, which pull its lower mark down to −16.0 eV, and can pull its centre too, which comes out at −5.85 eV, so neither is given as a value.", "Energies are from the valence-band top, and states are counted down to −12 eV, or −17 for U 6d, Np 6d and Br 4p. A shell may have gaps between its marks, so its centre is a mean and needn't be a level. Weight in a distant band can pull a mark far out, and the centre too.", "The remaining notes are on the crystal's structure and ground state.", "The magnetic order is undecided, since the lowest states are too close to rank with confidence.", "An earlier run with moments ended about 31 meV per atom below the ground state that is given, in a state of the electrons that the final runs didn't find again. So the crystal's energy is probably too high by about that, and the differences between its magnetic orders are in doubt."]}, "run_times": {"this_property": ["Our DFT code, r²SCAN+rVV10 single point with density of states (16 atoms, 75 k-points, 320-point k-mesh for the density of states, spin-polarised): 18 min on 16 vCPUs (Intel Xeon)."]}}